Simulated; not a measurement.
{"formula": "LiRuCl2F4", "space_group": "P-42_1m", "property": "altermagnetism and spin splitting", "method": {"name": "r²SCAN+rVV10", "program": "dft", "known_error": "Its classing of a given order agreed with a second analysis for all 137 antiferromagnets in our tests, so it is as sure as the calculated order and structure."}, "notes": ["The remaining notes are on the crystal's structure and ground state.", "Without a U, the gap in r²SCAN+rVV10 of a compound with moments on an open d shell can be several times too narrow.", "r²SCAN+rVV10 can choose the wrong magnetic order, or give one to a crystal that really has none."], "caution": "The crystal's structure or ground state is in some doubt; see the notes after the results.", "structure": {"cell": {"a": 4.833, "c": 10.116}, "sites": [["Li", "2c", 0, 0.5, 0.0811], ["Ru", "2c", 0, 0.5, 0.7795], ["Cl", "4e", 0.2315, 0.7315, 0.6272], ["F", "4e", 0.1896, 0.6896, 0.9234], ["F", "4e", 0.225, 0.725, 0.2051]], "relaxed_in": "r²SCAN+rVV10", "starting_structure": "a calculated one, made by putting other elements into a structure from the Materials Project or the Crystallography Open Database and relaxing it with the learned potential PET-OMat"}, "values": {"is_altermagnet": false, "largest_spin_moment_within_a_sphere_μB": 1.47, "best_other_order_less_best_altermagnet_meV_per_magnetic_atom": -39}, "ground_state": {"method": "r²SCAN+rVV10", "program": "dft", "energy_above_hull_meV_per_atom": 1, "magnetic_order": "antiferromagnetic"}, "notes_on_the_results": {"notes": ["In the calculated order, spins are opposed in all of the Ru–Ru pairs at 4.83 Å and in half at 5.62 Å. The real crystal's pattern can be another.", "It isn't an altermagnet, since a translation takes one spin's atoms to the other's, which makes the two spins' bands the same at every k-point. Of the orders that were searched, the best altermagnet lies 39 meV per Ru higher. That compares the best order of each sort on the structure and k-points of the search's rougher runs, and so leaves out what each gains by relaxing.", "The remaining notes are on the crystal's structure and ground state.", "The ground state leaves out spin–orbit coupling, which is strong on Ru, and can change or remove the moments, and with them the order and any gap."]}}